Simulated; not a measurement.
{"formula": "HfSe2", "space_group": "P-3m1", "property": "point defect", "of": {"defect": "Al on Hf's site"}, "method": {"name": "DD-RSH-CAM supercell at one k-point, with the atoms relaxed from where r²SCAN+rVV10 left them after a search in PBEsol, and corrected for its size, with r²SCAN+rVV10's changes of energy in a larger supercell of 108 atoms", "program": "VASP 6.6.1, with our DFT code for the band gap and the permittivities, and pydefect 0.10.1 for the correction", "known_error": "Four deep acceptors' levels were 0.4 to 1.2 eV deeper than measured; those tests had no larger supercell and no relaxation in the hybrid."}, "notes": ["Charges from +1 to −1 were calculated, in a supercell of 54 atoms whose images lie 11.3 Å apart. There, at one mean-value k-point, away from Γ, VASP relaxed eight defect structures with PBEsol, and then, with r²SCAN+rVV10, the best at each charge that the defect held. A relaxation stops, often at its first step in the second functional, once it is predicted to gain under 4 meV more in the first or 8 meV in the second, and that gain is counted. One that runs out of steps may have up to 50 meV left. The size correction (after Kumagai and Oba) uses a static permittivity of 6 to 44 by axis.", "Only the nearest neighbours are listed, so longer bonds may be left out.", "A shallow level's depth isn't the hybrid's own, since the model takes its mass and permittivity from the study in r²SCAN.", "The remaining notes are on the crystal's structure and ground state.", "With spin–orbit coupling a gap in r²SCAN+rVV10 is usually too narrow, so it needn't be nearer the real one than the gap without."], "caution": "Some of these results are doubtful; see the notes after them.", "structure": {"cell": {"a": 3.752, "c": 6.207}, "sites": [["Hf", "1a", 0, 0, 0], ["Se", "2d", "1/3", "2/3", 0.2511]], "relaxed_in": "r²SCAN+rVV10", "starting_structure": "a calculated one from the Materials Project"}, "values": {"host_band_gap_eV": 1.25, "stable_charges": [0, -1], "transition_levels": [{"charges": "0/-1", "above_valence_band_eV": 0.01, "below_conduction_band_eV": 1.24, "kind": "shallow acceptor"}]}, "ground_state": {"method": "r²SCAN+rVV10", "program": "our DFT code", "energy_above_hull_meV_per_atom": 0, "magnetic_order": "none"}, "notes_on_the_results": {"notes": ["VASP then relaxed the perfect cell and two of the defect's structures in DD-RSH-CAM, on the same lattice but without dispersion forces. The perfect cell's atoms moved by up to 0.02 Å, which gained 0.07 eV, and the defect's structures were given the same moves beforehand. The valence-band top is the perfect cell's highest level, moved by r²SCAN's step from its k-point to the true top. The gap of 1.25 eV is DD-RSH-CAM's by our DFT code on r²SCAN's structure, plus the 0.02 eV by which relaxing widened it at the cell's k-point. These values leave out spin–orbit coupling, which narrows the ground state's gap by 0.18 eV. DD-RSH-CAM's share of exact exchange falls from 100% at short range to 10% at long range, which is the inverse of the crystal's electronic permittivity, and is half way between at 0.4 Å. Where a band edge is made of d levels whose shell isn't full, DD-RSH-CAM's gap can be far too wide: by 1 to 3 eV in the monoxides from MnO to NiO (Liu et al., 2020, J. Phys.: Condens. Matter 32, 015502). In our tests it is 0.7 eV too wide in TiO₂, whose shell is empty, and in LiCoO₂, whose cobalt has no moment, it is 6.5 eV where HSE06 gives 4.2.", "With r²SCAN+rVV10, VASP also relaxed the states that are stable or nearly so in a larger supercell, of 108 atoms whose images lie 14.4 Å apart, and corrected them likewise. That changed their energies by −0.03 eV at −1. DD-RSH-CAM wasn't run in that cell, and its energies at those charges are given the same changes.", "As the Fermi level rises through the gap, the defect's charge goes from 0 to −1. (0/−1) is shallow: no deeper state of its hole was found, and a hydrogen-like model with a calculated band mass of 0.56 free-electron masses binds it by roughly 0.014 eV. No positive state was found to be stable in the gap.", "Counting from the valence-band top, the study from r²SCAN+rVV10's energies, in HSE06's gap of 1.2 eV, has (0/−1) shallow, about 0.014 eV from the valence-band top by a hydrogen-like model.", "At a charge of −1, it has 6 Se at 2.58 Å, where Hf had 6 Se at 2.66 Å.", "In DD-RSH-CAM some of the charge is in a band at a charge of 0, so that state is left out.", "The defect's own relaxation in DD-RSH-CAM gained 0.00 eV at −1.", "These further numbers aren't settled. A state at a charge of 0 isn't counted, since some of the charge is in a band. If it is counted, then by DD-RSH-CAM's own states, at 0 and −1, (0/−1) lies 0.00 eV inside the valence band. The energy of so spread a hole depends on the cell. At its one k-point, the perfect crystal's highest filled level lies 0.25 eV below the valence-band top, and the hole gains up to 0.17 eV by exchange with itself.", "The remaining notes are on the crystal's structure and ground state.", "At its size, the gap in r²SCAN+rVV10 is typically 20 to 40% too narrow, by our tests, and can be under half the real one."]}, "run_times": {"this_property": ["Our DFT code, r²SCAN DFPT permittivity and Born charges with their ground state (3 atoms, 243 k-points, 1,125-point k-mesh for the density and further k-points of its own for the field's response): 68 s on 4 vCPUs (Intel Xeon 6975P-C).", "Our DFT code, RPA@r²SCAN dielectric matrix at one q-point with its ground state (3 atoms, 9 k-points, 679 empty bands, 150 eV screening cutoff): 8 s on 4 vCPUs (AMD EPYC).", "Our DFT code, DD-RSH-CAM single point (3 atoms, 243 k-points): 19 s on 16 vCPUs (AMD EPYC).", "Our DFT code, DD-RSH-CAM's screened stand-in single point with band energies (3 atoms, 243 k-points, bands at 4 k-points): 39 s on 16 vCPUs (AMD EPYC).", "Our DFT code, r²SCAN single point, 2 runs (3 atoms): 5 s (144 k-points) and 8 s (600 k-points) on 4 vCPUs (AMD EPYC).", "Our DFT code, r²SCAN single point with band energies, 4 runs (3 atoms): from 5 s (320 k-points, bands at 15 k-points) to 7 s (320 k-points, bands at 207 k-points) on 4 vCPUs (AMD EPYC), summing to 23 s.", "Our DFT code, HSE06 single point with band energies (3 atoms, 243 k-points, bands at 4 k-points): 40 s on 16 vCPUs (AMD EPYC).", "Our DFT code, r²SCAN DFPT Γ-point phonons, permittivity and Born charges with their ground state (3 atoms, 243 k-points, 1,125-point k-mesh for the density and further k-points of its own for the field's response): 58 s on 4 vCPUs (AMD EPYC).", "pydefect, finite-size charge corrections, 12 runs: 2 to 3 s each on 4 vCPUs, summing to 30 s.", "Its runs, timed or not, include those on the perfect crystal, and the semilocal search for the defect's structures."]}}